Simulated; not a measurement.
{"material": "P6₃/mmc AuSn(10-10) on I4₁/amd YSi₂(001)", "family": "joints between two conductors", "design": {"substrate": "YSi2", "film": "AuSn", "fit": 1}, "method": "One abrupt interface between two stoichiometric slabs in vacuum, at 0 K, with the film strained to the substrate. Indices are on the axes of each space group's standard setting. Each crystal was relaxed beforehand in r²SCAN+rVV10 in VASP. The learned potential PET-MAD ranked its faces and endings, and with D3 chose the arrangement, and but for magnetic metals and some other magnets set the film's thinning and inner displacements and each slab's far face, which DFT holds as they are. r²SCAN+rVV10 in our DFT code (PAW, 480 eV, dipole correction) relaxed up to 6 Å on each side of the interface, and the same atoms of each slab alone, for up to three pairs of endings. The values are those of the pair with the highest work of separation less the cost of its two cuts, which is the potential's less what the bare slabs gain in DFT.", "check_against_measurements": {"summary": "The works were compared with published values for 30 pairs. The 6 pairs of solid elements, whose values rest on estimated surface energies, were 0.27 J/m² off (root mean square), but the 24 of a metal on a carbide, nitride or boride, mostly measured as liquid drops and then raised by 28% (the median by which the solid metals' calculated surface energies exceed their liquids' measured surface tensions), were 1.3 J/m² too high on average, and their differences hardly beat predicting none (1.15 against 1.26 J/m²). The work functions of 41 faces, nearly all of elements, were 0.31 eV off, and 0.11 eV too low on average. Works between other compounds, and the distance, are unchecked. About a fifth of the library was added after this comparison: most of its magnets, ordered alloys and semimetals, every crystal of over 24 atoms, and those with Pr, Nd or a noble gas.", "properties": {"work of separation": {"bar": "missed, with an error in a change of 1.18 J/m², against a bar of 0.45 and 1.44 for predicting no change", "least_change_taken_as_resolved": "1.45 J/m²"}, "contact potential": {"bar": "missed, with an error in a change of 0.41 eV, against a bar of 0.30 and 0.82 for predicting no change", "least_change_taken_as_resolved": "0.45 eV"}}}, "warnings": ["Nothing tests how far the two crystals would react in time, or whether this interface could be grown. Other faces, endings or oxygen contents can give very different values."], "substrate": {"formula": "YSi2", "space_group": "I4_1/amd", "lattice_lengths_A": [3.953, 3.953, 14.593], "face": "(001)", "cells_in_the_ending": 1, "outer_planes_before_relaxing": "Si, Y at 1.2 Å, Si at 2.4 Å", "on_the_relaxed_bare_face": "each element's outermost atom lies at a depth of 0.0 Å for Si and 1.1 Å for Y", "bare_work_function_eV": 4.53}, "film": {"formula": "AuSn", "space_group": "P6_3/mmc", "lattice_lengths_A": [4.334, 4.334, 5.586], "face": "(10-10)", "cells_in_the_ending": 1, "outer_planes_before_relaxing": "Sn, Au₂ at 1.3 Å, Sn at 2.5 Å", "on_the_relaxed_bare_face": "each element's outermost atom lies at a depth of 0.0 Å for Sn and 1.3 Å for Au", "note": "The lattice lengths are the unstrained crystal's, and the bare levels the strained film's.", "bare_work_function_eV": 4.34}, "fit": "4 cells of AuSn(10-10) on 6 of YSi₂(001), with [0001] along [1-10], in 93.7 Å² and 136 atoms; the film is strained by +0.1% and −3.3% in the plane and +2.5% along its normal", "values": {"work_of_separation_J_per_m2": 1.23, "shortest_distance_across_A": 2.63, "contact_potential_eV": -0.18}, "standard_errors": {}, "definitions": {"work_of_separation_J_per_m2": "The energy to part the interface into two relaxed slabs, with the film still strained.", "shortest_distance_across_A": "The shortest distance between an atom of the substrate and one of the film.", "contact_potential_eV": "The film's work function less the substrate's, on the bare faces that join."}, "search": ["the learned potential PET-MAD, with D3's dispersion, relaxed 32 placings, and has a work of separation of 1.31 J/m² for this one", "YSi₂ ends, before relaxing and in one cell of its face, in Si, Y at 1.2 Å, Si at 2.4 Å", "AuSn ends, before relaxing and in one cell of its face, in Sn, Au₂ at 1.3 Å, Sn at 2.5 Å"], "other_endings": [], "bonding": "shortest distance across 2.63 Å (Sn–Si, the film's atom first); contacts within 1.17 times their covalent radii and 0.7 Å of both atoms' shortest: Sn–Si 8.5 per nm² at 2.63–2.83 Å, Au–Si 3.2 per nm² at 2.64–2.79 Å, Sn–Y 4.3 per nm² at 3.18–3.25 Å", "structure": {"cell_A": [[3.953, 3.953, 0.0], [-11.858, 11.858, 0.0], [0.0, 0.0, 43.2]], "symbols": "Si Y Si Si Y Si Si Y Si Si Y Si Si Y Si Si Y Si Si Y Si Si Y Si Si Y Si Si Y Si Si Y Si Si Y Si Si Y Si Si Y Si Si Y Si Si Y Si Si Y Si Si Y Si Si Y Si Si Y Si Si Y Si Si Y Si Si Y Si Si Y Si Sn Au Au Sn Sn Au Au Sn Sn Au Au Sn Sn Au Au Sn Sn Au Au Sn Sn Au Au Sn Sn Au Au Sn Sn Au Au Sn Sn Au Au Sn Sn Au Au Sn Sn Au Au Sn Sn Au Au Sn Sn Au Au Sn Sn Au Au Sn Sn Au Au Sn Sn Au Au Sn", "substrate_atoms": 72, "positions_from_the_learned_potential_A": [[-5.93, 7.9, 7.42], [-7.9, 9.88, 8.52], [-5.93, 7.9, 9.71], [-5.93, 9.88, 10.96], [-3.95, 11.86, 12.15], [-5.93, 9.88, 13.27], [-7.91, 9.88, 14.52], [-5.93, 7.9, 15.66], [-7.95, 9.87, 16.85], [-4.01, 11.86, 18.09], [-5.99, 9.83, 19.13], [-3.99, 11.5, 20.42], [-5.93, 11.85, 7.42], [-7.9, 13.83, 8.52], [-5.93, 11.85, 9.71], [-9.88, 9.88, 10.96], [-7.91, 11.86, 12.15], [-9.88, 9.88, 13.27], [-7.91, 13.83, 14.52], [-5.94, 11.85, 15.64], [-7.87, 13.82, 16.86], [-7.89, 11.84, 18.1], [-5.94, 13.85, 19.37], [-7.82, 11.95, 20.47], [-1.97, 3.95, 7.42], [-3.95, 5.93, 8.52], [-1.97, 3.95, 9.71], [-1.97, 5.93, 10.96], [-0.0, 7.9, 12.15], [-1.98, 5.93, 13.27], [-3.95, 5.93, 14.52], [-1.98, 3.95, 15.65], [-3.89, 5.95, 16.85], [-3.96, 3.97, 18.09], [-1.96, 5.91, 19.37], [-0.11, 7.83, 20.45], [-1.97, 7.9, 7.42], [-3.95, 9.88, 8.52], [-1.97, 7.9, 9.71], [-5.93, 5.93, 10.96], [-3.95, 7.9, 12.15], [-5.93, 5.93, 13.27], [-3.95, 9.88, 14.52], [-1.96, 7.92, 15.64], [-3.96, 9.88, 16.84], [-3.9, 7.91, 18.11], [-5.86, 5.98, 19.09], [-3.88, 8.27, 20.46], [-9.88, 11.85, 7.42], [0.0, 1.97, 8.52], [-9.88, 11.85, 9.71], [-9.88, 13.83, 10.96], [-7.91, 15.81, 12.15], [1.98, 1.98, 13.27], [0.0, 1.98, 14.52], [-9.88, 11.86, 15.65], [-0.01, 1.97, 16.84], [-7.92, 15.79, 18.11], [-9.9, 13.74, 19.08], [3.53, 3.9, 20.45], [1.98, 3.95, 7.42], [0.0, 5.93, 8.52], [1.98, 3.95, 9.71], [-1.97, 1.97, 10.96], [-0.0, 3.95, 12.15], [-1.98, 1.98, 13.27], [0.0, 5.93, 14.52], [1.97, 3.95, 15.67], [-0.03, 5.94, 16.86], [0.01, 3.97, 18.11], [-1.96, 2.06, 19.12], [0.43, 3.97, 20.44], [-1.0, 6.95, 35.78], [-3.47, 7.44, 34.53], [-5.43, 5.48, 34.53], [-5.94, 7.94, 33.31], [-2.48, 8.45, 32.05], [-1.99, 5.98, 30.78], [-3.97, 4.0, 30.78], [-4.46, 6.47, 29.44], [-1.0, 6.96, 28.28], [-3.51, 7.45, 26.99], [-1.56, 9.45, 26.91], [-5.91, 7.98, 25.54], [-2.68, 8.4, 24.46], [-2.06, 5.93, 23.23], [-0.12, 7.83, 23.47], [-4.47, 6.19, 21.95], [-3.96, 9.92, 35.78], [-6.44, 10.41, 34.53], [-8.4, 8.44, 34.53], [-8.9, 10.91, 33.31], [-5.45, 11.41, 32.05], [-4.96, 8.94, 30.78], [-6.93, 6.97, 30.78], [-7.43, 9.43, 29.44], [-3.97, 9.93, 28.28], [-6.38, 10.42, 26.92], [-8.37, 8.45, 26.99], [-8.89, 10.94, 25.78], [-5.3, 11.44, 24.47], [-4.93, 9.09, 22.81], [-6.85, 6.96, 23.09], [-7.49, 9.63, 21.97], [-6.93, 12.88, 35.78], [-9.4, 13.37, 34.53], [-11.36, 11.41, 34.53], [-0.01, 2.01, 33.31], [-8.41, 14.37, 32.05], [-7.92, 11.91, 30.78], [-9.9, 9.93, 30.78], [-10.39, 12.4, 29.44], [-6.93, 12.89, 28.28], [-9.43, 13.45, 26.92], [-11.38, 11.44, 26.98], [-0.04, 2.0, 25.52], [-8.39, 14.54, 24.46], [-7.82, 12.0, 23.44], [-9.87, 9.98, 23.26], [-10.17, 12.35, 21.95], [1.97, 3.99, 35.78], [-0.51, 4.48, 34.53], [-2.47, 2.51, 34.53], [-2.97, 4.98, 33.31], [0.48, 5.48, 32.05], [0.97, 3.01, 30.78], [-1.0, 1.04, 30.78], [-1.5, 3.5, 29.44], [1.96, 4.0, 28.28], [-0.52, 4.44, 26.98], [1.47, 6.41, 26.92], [-3.0, 4.96, 25.78], [0.43, 5.3, 24.46], [0.99, 2.94, 23.0], [2.82, 4.99, 22.88], [-1.72, 3.56, 21.95]], "relaxed_positions_A": [[-5.93, 7.9, 7.42], [-7.9, 9.88, 8.52], [-5.93, 7.9, 9.71], [-5.93, 9.88, 10.96], [-3.95, 11.86, 12.15], [-5.93, 9.88, 13.27], [-7.91, 9.88, 14.52], [-5.93, 7.9, 15.69], [-7.94, 9.85, 16.87], [-3.98, 11.85, 18.15], [-5.98, 9.85, 19.14], [-3.95, 11.44, 20.5], [-5.93, 11.85, 7.42], [-7.9, 13.83, 8.52], [-5.93, 11.85, 9.71], [-9.88, 9.88, 10.96], [-7.91, 11.86, 12.15], [-9.88, 9.88, 13.27], [-7.91, 13.83, 14.52], [-5.94, 11.85, 15.67], [-7.85, 13.85, 16.88], [-7.89, 11.83, 18.09], [-5.92, 13.82, 19.32], [-7.83, 11.97, 20.46], [-1.97, 3.95, 7.42], [-3.95, 5.93, 8.52], [-1.97, 3.95, 9.71], [-1.97, 5.93, 10.96], [0.0, 7.9, 12.15], [-1.98, 5.93, 13.27], [-3.95, 5.93, 14.52], [-1.98, 3.95, 15.67], [-3.9, 5.98, 16.87], [-3.95, 3.98, 18.07], [-1.98, 5.95, 19.31], [-0.08, 7.81, 20.43], [-1.97, 7.9, 7.42], [-3.95, 9.88, 8.52], [-1.97, 7.9, 9.71], [-5.93, 5.93, 10.96], [-3.95, 7.9, 12.15], [-5.93, 5.93, 13.27], [-3.95, 9.88, 14.52], [-1.96, 7.92, 15.67], [-3.96, 9.88, 16.87], [-3.93, 7.93, 18.19], [-5.87, 5.96, 19.07], [-3.87, 8.33, 20.55], [-9.88, 11.85, 7.42], [0.0, 1.97, 8.52], [-9.88, 11.85, 9.71], [-9.88, 13.83, 10.96], [-7.91, 15.81, 12.15], [1.98, 1.98, 13.27], [0.0, 1.98, 14.52], [-9.87, 11.86, 15.67], [-0.01, 1.97, 16.87], [-7.92, 15.79, 18.23], [-9.87, 13.74, 19.03], [3.28, 3.92, 20.59], [1.98, 3.95, 7.42], [0.0, 5.93, 8.52], [1.98, 3.95, 9.71], [-1.97, 1.97, 10.96], [0.0, 3.95, 12.15], [-1.98, 1.98, 13.27], [0.0, 5.93, 14.52], [1.98, 3.95, 15.7], [-0.04, 5.92, 16.87], [0.02, 3.97, 18.2], [-1.98, 2.07, 19.06], [0.65, 3.94, 20.55], [-1.01, 6.95, 35.78], [-3.48, 7.44, 34.53], [-5.44, 5.48, 34.54], [-5.94, 7.95, 33.31], [-2.49, 8.45, 32.06], [-2.0, 5.98, 30.79], [-3.98, 4.0, 30.79], [-4.47, 6.47, 29.44], [-1.01, 6.97, 28.28], [-3.52, 7.46, 26.99], [-1.56, 9.46, 26.88], [-5.89, 8.02, 25.52], [-2.68, 8.4, 24.44], [-2.07, 5.96, 23.21], [-0.09, 7.84, 23.5], [-4.47, 6.16, 21.92], [-3.97, 9.92, 35.78], [-6.45, 10.41, 34.53], [-8.41, 8.45, 34.54], [-8.91, 10.91, 33.31], [-5.46, 11.41, 32.06], [-4.96, 8.94, 30.79], [-6.94, 6.97, 30.79], [-7.43, 9.44, 29.44], [-3.98, 9.93, 28.28], [-6.41, 10.44, 26.92], [-8.35, 8.43, 26.97], [-8.93, 10.91, 25.78], [-5.32, 11.46, 24.47], [-4.99, 9.15, 22.79], [-6.83, 6.95, 23.14], [-7.54, 9.65, 21.94], [-6.94, 12.88, 35.78], [-9.41, 13.37, 34.53], [-11.37, 11.41, 34.54], [-0.01, 2.02, 33.31], [-8.42, 14.38, 32.06], [-7.93, 11.91, 30.79], [-9.9, 9.93, 30.79], [-10.4, 12.4, 29.44], [-6.94, 12.89, 28.28], [-9.44, 13.44, 26.9], [-11.39, 11.44, 27.0], [-0.07, 1.98, 25.53], [-8.38, 14.55, 24.48], [-7.87, 12.0, 23.48], [-9.89, 9.97, 23.23], [-10.24, 12.32, 21.9], [1.96, 3.99, 35.78], [-0.52, 4.48, 34.53], [-2.48, 2.52, 34.54], [-2.98, 4.98, 33.31], [0.47, 5.48, 32.06], [0.97, 3.01, 30.79], [-1.01, 1.04, 30.79], [-1.51, 3.51, 29.44], [1.95, 4.0, 28.28], [-0.51, 4.43, 26.99], [1.45, 6.42, 26.92], [-2.98, 4.99, 25.78], [0.38, 5.32, 24.49], [1.05, 2.88, 23.1], [2.74, 5.08, 22.96], [-1.65, 3.63, 21.9]], "largest_force_eV_per_A": 0.034}, "run_times": ["structure search with the learned potential PET-MAD and D3 (136 atoms): 159 s on 16 vCPUs (Intel Xeon).", "r²SCAN+rVV10 relaxation of a slab in our DFT code, 3 runs (64 to 136 atoms): 65 to 829 s each on 16 vCPUs (AMD EPYC, Intel Xeon).", "r²SCAN+rVV10 single point of a slab in our DFT code, 3 runs (64 to 136 atoms): 32 to 240 s each on 16 vCPUs (AMD EPYC, Intel Xeon)."]}